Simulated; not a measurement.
{"formula": "Ca3Y3MnSe8", "space_group": "R-3m", "property": "magnetic ground state among collinear orders", "method": {"name": "r²SCAN+rVV10", "program": "dft", "known_error": "On metals of V to Ni other than oxides and halides in our tests, it told rightly whether a magnet has a net moment or is an antiferromagnet in 82 of 96, made strong magnets' net moments 14% too large on average, and gave moments to 13 of 22 that have no magnetic order. Its competing phases and elements may have used any of our builds. Put on one zero, their energies agreed within 0.13 meV per atom in nine of ten, but about one magnetic run in fifty ended in another state."}, "notes": ["The moments are spins alone, and a site's is that within a sphere whose radius is about 0.4 of its atom's shortest bond.", "Plain r²SCAN's moments in the antiferromagnetic metals that we tested were about right where the measured ones are large, but 1 to 2 μB too high where those are about 2 μB or less. Plain r²SCAN also gives moments, small or large, to many metals that have no magnetic order.", "Without a U, r²SCAN+rVV10 can turn an insulating sulfide or selenide with moments into a metal, as r²SCAN did GaV₄S₈ in our tests, though most such metals had no gap in HSE06 either."], "caution": "Some of these results are doubtful; see the notes after them.", "values": {"magnetic_order": "antiferromagnetic", "kind_of_order_is_decided_in_this_method": false, "net_moment_μB_per_formula_unit": 0.0, "site_moments_μB": {"Mn": [4.48, -4.48]}, "list_of_orders": [{"order": "the ground state's order (spins opposed in none of the Mn–Mn pairs at 8.11 Å and all at 8.21 Å)", "energy_meV_per_magnetic_atom": -1.5}, {"order": "spins opposed in 2/3 of the Mn–Mn pairs at 8.11 Å and 1/3 at 8.21 Å", "energy_meV_per_magnetic_atom": -0.8}, {"order": "spins opposed in 2/3 of the Mn–Mn pairs at 8.11 Å and 2/3 at 8.21 Å", "energy_meV_per_magnetic_atom": -0.4}, {"order": "parallel spins", "energy_meV_per_magnetic_atom": 0}]}, "structure": {"cell": {"a": 8.115, "c": 20.236}, "sites": [["Ca", "9d", 0.5, 0, 0.5], ["Y", "9e", 0.5, 0, 0], ["Mn", "3a", 0, 0, 0], ["Se", "6c", 0, 0, 0.2515], ["Se", "18h", 0.1628, 0.8372, 0.0785]], "relaxed_in": "r²SCAN+rVV10", "starting_structure": "a calculated one from the Alexandria database"}, "ground_state": {"method": "r²SCAN+rVV10", "program": "dft", "energy_above_hull_meV_per_atom": 55}, "notes_on_the_results": {"notes": ["By their coarse meshes of k-points, the list's energies can be several meV off.", "The magnetic order is undecided, since the lowest states are too close to rank with confidence. One of them has a net moment of 4.9 μB per formula unit, and the values are for another. Spins are parallel out to 8.11 Å, and opposed in all of the Mn–Mn pairs at 8.21 Å and in all at 11.55 Å. The spins form alternating (001) layers, 6.7 Å apart. With its spins parallel, the net moment is 4.87 μB per formula unit, which counts the spin outside the spheres too. The spins lie 8.1 Å or more apart and hardly couple, so they would be paramagnetic at all but the lowest temperatures.", "This is the lowest state found from six collinear starts. The list's distances and energies, per Mn, are from rougher runs with fewer k-points, on the structure relaxed from parallel spins. With the full k-points, and relaxed only where that promised a gain, this state lies 1.1 meV per Mn below parallel spins. Relaxing this order promised next to no gain, so its structure is the one to which the parallel start relaxed.", "The ground state's Fermi level lies about 0.5 eV above a gap of about 0.8 eV, with 2 electrons between them for every 30 atoms."]}}